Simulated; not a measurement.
{"formula": "Tb4N2Te3", "space_group": "Pnna", "property": "band gap", "method": {"name": "HSE06, without phonons or spin–orbit coupling, but for the values that name the coupling", "program": "our DFT code", "known_error": "In our tests on six semiconductors with 4f electrons in the core, HSE06's gap was narrower than the measured one, mostly an edge of absorption, by 0.35 eV on average and by up to 0.6."}, "notes": ["HSE06's band edges were sought on its k-mesh, at points where the ground state's bands lie at or near their edges, and where its own levels pointed to a narrower gap. So a place that symmetry doesn't fix is usually taken from those bands, and is only rough.", "Real 4f levels can lie within the gap, and absorb light below it.", "Coordinates of k are in the reciprocal axes of the conventional cell.", "The remaining notes are on the crystal's structure and ground state.", "Tb is calculated as trivalent, with its 4f electrons held in the core, so their moment and levels are left out. Its PAW file is pslibrary's, regenerated with an added f projector that was set by agreement with VASP.", "The ground state's values with spin–orbit coupling are our DFT code's without it, plus the changes that VASP finds in r²SCAN, since our DFT code can't add it with our PAW files that hold 4f electrons in the core."], "caution": "The crystal's structure or ground state is in some doubt; see the notes after the results.", "values": {"band_gap_eV": 2.13, "gap_type": "indirect", "valence_top_at": "Γ", "conduction_bottom_at": "near k = (0.27, 0.33, 0)", "least_direct_gap_eV": 2.26, "least_direct_gap_at": "near k = (0.18, 0, 0)", "band_gap_with_spin_orbit_eV": 2.03, "least_direct_gap_with_spin_orbit_eV": 2.17}, "structure": {"cell": {"a": 7.281, "b": 11.633, "c": 10.983}, "sites": [["Tb", "8e", 0.0236, 0.0908, 0.1771], ["Tb", "8e", 0.1646, 0.6536, 0.1165], ["N", "4c", 0.25, 0, 0.275], ["N", "4d", 0.156, 0.25, 0.25], ["Te", "4c", 0.25, 0, 0.6098], ["Te", "8e", 0.1307, 0.1621, 0.918]], "relaxed_in": "r²SCAN+rVV10", "starting_structure": "a calculated one from the Materials Project"}, "ground_state": {"method": "r²SCAN+rVV10", "program": "our DFT code", "energy_above_hull_meV_per_atom": 0, "band_gap_eV": 1.75, "band_gap_with_spin_orbit_eV": 1.64, "magnetic_order_without_4f_moments": "none"}, "notes_on_the_results": {"notes": ["At their nearest, the two edges' k-points lie 0.29 Å⁻¹ apart.", "The gap with spin–orbit coupling is HSE06's, less the 0.10 eV that the coupling takes from the gap in VASP's r²SCAN on this structure. That is only an estimate, and may be too wide, since VASP's band edges weren't searched for. The least direct gap with it is estimated in the same way. The coupling can't be added in our DFT code, since our PAW files with 4f electrons in the core are only scalar-relativistic.", "The remaining notes are on the crystal's structure and ground state.", "The ground state's band edges weren't searched for again with spin–orbit coupling, so its gap with that may be too wide."]}, "run_times": {"this_property": ["Our DFT code, HSE06 single point with band energies (36 atoms, 8 k-points, bands at 6 k-points): 9.5 min on 32 vCPUs (AMD EPYC)."]}}